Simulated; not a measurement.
{"formula": "NaErO2", "space_group": "C2/c", "property": "point defect", "of": {"defect": "C on O's site", "site": ["O", "8f", 0.2056, 0.4365, 0.2082]}, "method": {"name": "HSE06 supercell at one k-point, with the atoms held where r²SCAN left them after a search in PBEsol, and corrected for its size", "program": "VASP 6.6.1, with our DFT code for the band gap and the permittivities, and pydefect 0.10.1 for the correction"}, "notes": ["The remaining notes are on the crystal's structure and ground state.", "Er is calculated as trivalent, with its 4f electrons held in the core, so their moment and levels are left out. Its PAW file is pslibrary's, regenerated with an added f projector that was set by agreement with VASP.", "The gap in r²SCAN is usually too narrow, but the 4f levels that are left out, above all Pr's and Tb's, can really lie inside a wide gap, and make the real one narrower still."], "caution": "Some of these results are doubtful; see the notes after them.", "structure": {"cell": {"a": 6.565, "b": 13.037, "c": 5.847, "beta": 122.92}, "sites": [["Na", "4e", 0, 0.0557, 0.25], ["Na", "4e", 0, 0.8198, 0.25], ["Er", "4e", 0, 0.3067, 0.25], ["Er", "4e", 0, 0.5672, 0.25], ["O", "8f", 0.2056, 0.4365, 0.2082], ["O", "8f", 0.2296, 0.3119, 0.7099]], "relaxed_in": "r²SCAN", "starting_structure": "a measured one from the Crystallography Open Database"}, "values": {"host_band_gap_eV": 5.87, "stable_charges": null, "transition_levels": [{"charges": "+4/+3", "above_valence_band_eV": 2.08, "below_conduction_band_eV": 3.79}, {"charges": "+3/0", "above_valence_band_eV": null, "below_conduction_band_eV": null}, {"charges": "0/-1", "above_valence_band_eV": 3.52, "below_conduction_band_eV": 2.35}, {"charges": "-1/-2", "above_valence_band_eV": 4.3, "below_conduction_band_eV": 1.57}]}, "ground_state": {"method": "r²SCAN", "program": "our DFT code", "energy_above_hull_meV_per_atom": 0, "magnetic_order_without_4f_moments": "none"}, "notes_on_the_results": {"notes": ["Charges from +4 to −2 were calculated, in a supercell of 64 atoms whose images lie 9.8 Å apart. There, at one mean-value k-point, away from Γ, VASP relaxed 26 defect structures with PBEsol, and then, with r²SCAN, the best at each charge that the defect held. A relaxation stops, often at its first step in the second functional, once it is predicted to gain under 4 meV more in the first or 8 meV in the second, and that gain is counted. One that runs out of steps may have up to 50 meV left. The size correction (after Kumagai and Oba) uses a static permittivity of 10.8 to 19.1 by axis. Of two sites it is on the one that is lowest at a charge of −2, by 0.03 eV in PBEsol. Its other charges were started only there, and on another site its levels may differ.", "VASP then ran HSE06 on eight of the defect's structures and on the perfect cell, with the atoms held. Those are the states that were stable in r²SCAN or might become so, and the hybrid hasn't tested any other charge. The valence-band top is the perfect cell's highest level, moved by r²SCAN's step from its k-point to the true top, and the gap of 5.9 eV is HSE06's by our DFT code. The 4f electrons of Er are held in the core, so any band edge, level or trapping that they would bring is left out.", "The study in r²SCAN has these doubts. The closed shell at a charge of +2 came out unstable beside a stable open one, from whose structure it wasn't started. So a lower form or spin of it may have been missed, and its energy and levels aren't settled. The hybrid ran only on its structures, so a level beside a charge of +2 isn't settled here either.", "As the Fermi level rises through the gap, the defect's charge seems to go from +4 to +3, then 0, then −1, then −2. (+4/+3) lies 2.08 eV above the valence-band top and 3.79 eV below the conduction-band bottom. (+3/0) isn't settled, and came out 2.34 eV above the valence-band top and 3.53 eV below the conduction-band bottom. It takes more than one electron at once (negative U), and there the charge +2 lies 0.53 eV higher and +1 lies 0.44 eV higher. (0/−1) lies 3.52 eV above the valence-band top and 2.35 eV below the conduction-band bottom. (−1/−2) lies 4.30 eV above the valence-band top and 1.57 eV below the conduction-band bottom.", "Counting from the valence-band top, the study from r²SCAN's energies, in the same gap, has (+4/+3) at 2.01 eV; (+3/0) at 2.19 eV; (0/−1) at 3.51 eV; (−1/−2) at 4.34 eV. Not all of that study's levels are settled.", "At a charge of −2, it has 3 Er at 2.21 Å and 3 Na at 2.38 to 2.58 Å, where O had 3 Er at 2.26 Å and 3 Na at 2.37 to 2.67 Å. At a charge of −1, with one unpaired electron and 49% of the atoms' spin on one C, it has 3 Er at 2.28 to 2.31 Å and 3 Na at 2.38 to 2.59 Å, where O had 3 Er at 2.26 Å and 3 Na at 2.37 to 2.67 Å. At a charge of 0, with two unpaired electrons and 59% of the atoms' spin on one C, it has 3 Er at 2.38 to 2.44 Å and 3 Na at 2.39 to 2.57 Å, where O had 3 Er at 2.26 Å and 3 Na at 2.37 to 2.67 Å. At a charge of +3, with one unpaired electron and 67% of the atoms' spin on one C and one Er, it has 2 O at 1.42 Å and 3 Er at 2.24 to 2.45 Å, where O had 3 Er at 2.26 Å and 3 Na at 2.37 to 2.67 Å (of which 3 Na are now 3.64 to 3.97 Å away), and lies 1.6 Å off the site. At a charge of +4, it has 2 O at 1.34 Å and 2 Er at 2.37 to 2.43 Å, where O had 3 Er at 2.26 Å and 3 Na at 2.37 to 2.67 Å (of which 3 Na are now 3.95 to 4.17 Å away and 1 Er is now 2.52 Å away), and lies 1.8 Å off the site.", "No charge more positive than +4 was calculated, though it may reach one, so a level may be missing. Each charge's spin was chosen at a k-point that splits degenerate levels, and in PBEsol unless another came close there, so a higher one may be the true one. Only the nearest neighbours are listed, so longer bonds may be left out.", "HSE06 often makes so wide a gap too narrow, by a few tenths of an eV or, in the widest, by over 2 eV, so levels may lie further from one edge or both than is given, and one just inside the true gap may be missed."], "on_the_method": {"known_error": "Only two deep acceptors' levels were checked, which were 0.06 and 0.13 eV deeper than measured."}}, "run_times": {"this_property": ["Our DFT code, r²SCAN single point (16 atoms, 48 k-points): 14 s on 4 vCPUs (AMD EPYC).", "Our DFT code, HSE06 single point with band energies (16 atoms, 36 k-points, bands at 2 k-points): 74 s on 16 vCPUs (AMD EPYC).", "Our DFT code, r²SCAN single point with band energies (16 atoms, 90 k-points, bands at 4 k-points): 19 s on 4 vCPUs (AMD EPYC).", "Our DFT code, r²SCAN DFPT Γ-point phonons, permittivity and Born charges with their ground state (16 atoms, 48 k-points, 576-point k-mesh for the field's response in a reduced basis): 6.7 min on 16 vCPUs (AMD EPYC).", "pydefect, finite-size charge corrections, 39 runs: 2 to 4 s each on 4 vCPUs, summing to 81 s.", "Its runs, timed or not, include those on the perfect crystal, and the semilocal search for the defect's structures."]}}